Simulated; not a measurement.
{"material": "amorphous SiO₂/largely crystalline HfO₂ with an oxide layer of 50% La and 50% Pr", "family": "dipole layers between amorphous silica and largely crystalline hafnia", "design": {"dopant": "Pr", "codopant": "La", "share": 50}, "added_cations_1e14_per_cm2": {"La": 3.63, "Pr": 3.63}, "method": "Learned potentials made this structure. NEP89 quenched the two films, and PET-MAD relaxed them, and then, with every mass set to 25 u, melted the middle of the stack at 5000 K, held it at 3200 K for 4.5 ps, cooled it to 1400 K in 9 ps and then to 100 K, and relaxed it. r²SCAN in our DFT code at 500 eV (PAW, Γ point, dipole correction) then relaxed it for up to 12 steps, towards 0.12 eV/Å. Atoms tagged 0 stayed where the potentials put them, and those tagged 2 moved as one body. The undoped stacks' and crystalline oxides' values were calculated beforehand in our DFT code, with the same PAW files. A threshold shift is the vacuum step of a blank, which is the same stack with a layer of HfO₂, less this stack's. The learned potential is poor for open 4f shells, so it melted La in place of Pr, and only the DFT relaxation tells the two apart. There Pr is trivalent, with its 4f electrons held in the core, so their levels are left out of the gap.", "check_against_measurements": "This method missed its check: for six elements, differences between mean shifts were 0.32 V off, where 0.25 was allowed and predicting no change gives 0.44. That supports a large change's direction, and not its size. The other quantities are unchecked. No measured shift was compared for Pr.", "limits": "There is no silicon channel, gate metal or fixed charge, and the layer was put at the interface by hand. The potentials have no explicit long-range electrostatics. PET-MAD's energies favour large dipoles more than r²SCAN's do, so it probably exaggerates differences between layers. The slab's free faces can set its gap. The melt's height is fixed by an assumed volume for each oxide, which the added thickness mostly repeats.", "note": "This is one small glass. Its step scatters from glass to glass by 0.6 to 1.2 V, depending on the layer, so only the mean of many is a prediction. A state's shares are as our DFT code divides it among the atoms, and another division would give other shares.", "caution": "Some of these results are doubtful; see the notes after them.", "zero_of_the_shifts": "The blank only adds HfO₂ to HfO₂, which should shift nothing, yet its vacuum step lies 0.26 ± 0.05 V from that of the stack with no layer, for an unknown cause. So the zero of these shifts is unsure by about that much, and those from the blank were mostly more negative than the measured ones.", "threshold_shift_of_all_cells_V": {"mean": -0.665, "standard_error": 0.074, "cells": 126, "mean_from_the_stack_with_no_layer": -0.4}, "r2SCAN": {"vacuum_step_hafnia_less_silica_eV": -0.3, "slab_gap_eV": 4.019, "highest_filled_state_shares": {"O": 0.95, "Si": 0.0, "Hf": 0.03, "Pr": 0.01, "La": 0.01}, "lowest_empty_state_shares": {"O": 0.62, "Si": 0.13, "Hf": 0.01, "Pr": 0.07, "La": 0.16}, "threshold_shift_V": -1.069, "largest_force_left_eV_per_angstrom": 0.113, "dopants": {"La": {"effective_coordination_number": 5.21, "oxygen_bond_angstrom": 2.424, "share_of_its_oxygens_on_Si": 0.47, "share_of_its_oxygens_on_Hf": 0.41}, "Pr": {"effective_coordination_number": 5.46, "oxygen_bond_angstrom": 2.388, "share_of_its_oxygens_on_Si": 0.39, "share_of_its_oxygens_on_Hf": 0.5}}, "Si_O_Si_bridges": 43, "oxygens_on_one_Si": 10, "O_O_bonds": 0}, "structure_from_the_learned_potentials": {"cell_angstrom": [10.5, 10.5, 30.0], "elements": "O O Si O O O O Si Si O O Si O O O Si O O Si Si Si O O Si O O O Si O O Si Si O O O O O Si Si O O O Si Si O O Si O O Si O O O O O O O O O Si O Si Si O O O O Si Si O O Si Hf O O O Hf Hf O O O Hf O Hf O Hf Hf O O Hf Hf O O O O Hf O O O O Hf Hf O Hf Hf O O O O O O O O O Hf Hf Hf Hf O O O O O Hf O O Hf O O O O Hf O O O Hf Hf O O O Hf O O O Pr O La O Pr O La O Pr Pr O La O O O O O La O O", "tags": "10001011101011000110110111110011001110110101000100010101111001010000100011221212111121222222212221121212211211221112122212211111111212221122122111111111111111111111", "positions_angstrom": [[0.722, 1.763, 13.266], [0.514, 7.755, 8.254], [7.578, 5.099, 6.293], [5.448, 2.96, 7.647], [1.548, 9.825, 12.99], [6.96, 9.418, 6.076], [8.174, 6.317, 12.001], [0.2, 1.553, 14.84], [2.919, 0.378, 9.899], [1.35, 4.02, 5.708], [5.647, 0.228, 13.326], [0.034, 3.964, 6.693], [1.63, 0.891, 10.774], [7.982, 9.276, 13.208], [3.249, 5.728, 5.939], [6.077, 6.374, 8.547], [7.47, 6.648, 5.719], [9.666, 6.235, 9.764], [0.864, 0.554, 12.196], [3.808, 7.034, 6.703], [6.098, 2.984, 10.76], [9.815, 0.3, 11.853], [5.039, 7.69, 5.874], [2.054, 8.329, 13.397], [0.291, 5.962, 12.015], [7.782, 9.993, 10.606], [5.185, 2.326, 11.931], [6.728, 5.76, 11.553], [6.71, 7.757, 7.98], [0.316, 5.029, 7.884], [7.855, 0.671, 9.498], [4.506, 0.953, 12.516], [4.504, 6.445, 8.077], [2.979, 3.756, 7.78], [9.714, 0.34, 15.21], [3.965, 0.071, 11.193], [10.052, 3.018, 15.109], [4.164, 3.02, 8.604], [9.548, 6.735, 11.283], [4.236, 2.237, 16.036], [4.05, 3.232, 5.456], [1.833, 6.018, 9.875], [5.555, 2.891, 6.041], [2.956, 2.118, 15.084], [9.461, 0.794, 8.887], [3.743, 1.508, 9.012], [9.966, 0.881, 7.357], [7.265, 2.062, 10.148], [0.534, 10.145, 7.045], [2.902, 4.169, 6.189], [2.411, 9.718, 8.784], [6.255, 6.346, 10.133], [6.595, 4.036, 5.529], [6.87, 4.157, 11.538], [0.008, 2.388, 7.081], [0.966, 7.521, 14.283], [5.654, 6.172, 12.654], [2.646, 5.066, 12.38], [2.315, 7.649, 11.902], [0.559, 6.25, 8.895], [9.084, 4.483, 6.127], [8.771, 9.583, 11.864], [1.488, 8.949, 7.698], [4.903, 3.702, 9.889], [8.576, 0.774, 6.547], [6.12, 1.372, 5.866], [6.996, 5.216, 7.828], [7.029, 0.372, 6.802], [1.895, 6.142, 11.504], [2.605, 8.134, 6.813], [6.599, 0.377, 8.426], [6.583, 7.89, 6.355], [1.615, 1.967, 19.17], [3.039, 7.304, 18.789], [6.536, 5.514, 24.536], [1.617, 0.266, 22.73], [4.213, 3.758, 20.363], [2.728, 9.013, 23.012], [2.524, 3.65, 14.747], [9.393, 3.765, 22.531], [5.563, 3.728, 18.794], [5.358, 3.91, 16.73], [7.009, 2.158, 17.145], [9.614, 3.752, 20.409], [4.093, 2.016, 24.5], [1.765, 9.08, 19.044], [0.141, 0.263, 24.117], [4.147, 0.267, 22.536], [9.342, 2.016, 24.491], [2.73, 2.016, 23.021], [7.978, 5.514, 23.008], [9.34, 5.519, 24.487], [6.537, 9.009, 24.536], [2.93, 2.014, 20.872], [1.284, 2.014, 24.544], [5.392, 0.261, 24.121], [4.144, 3.763, 22.537], [0.375, 9.018, 20.682], [8.313, 0.401, 18.96], [6.863, 3.762, 22.729], [4.189, 7.083, 20.415], [5.391, 7.261, 24.114], [5.753, 7.569, 19.112], [5.391, 3.762, 24.122], [7.979, 2.013, 23.014], [8.117, 3.796, 19.052], [3.279, 9.009, 20.786], [1.614, 3.764, 22.731], [8.25, 5.519, 20.918], [5.823, 10.44, 19.174], [9.391, 7.263, 22.525], [6.864, 0.263, 22.727], [0.204, 5.479, 20.259], [5.446, 5.464, 20.624], [6.949, 1.944, 19.212], [0.139, 3.764, 24.12], [7.323, 9.012, 18.863], [2.728, 5.516, 23.014], [1.283, 5.517, 24.538], [9.395, 0.268, 22.529], [0.323, 7.623, 18.602], [4.142, 7.262, 22.53], [6.536, 2.01, 24.54], [4.276, 0.385, 20.405], [8.243, 2.021, 20.895], [0.297, 2.026, 20.698], [9.682, 0.254, 20.423], [5.448, 2.051, 20.62], [2.964, 5.476, 20.847], [2.995, 0.36, 18.888], [0.495, 0.246, 18.784], [0.139, 7.264, 24.112], [8.255, 9.014, 20.767], [1.61, 7.264, 22.72], [4.094, 9.012, 24.486], [7.978, 9.013, 23.006], [6.928, 5.612, 19.259], [5.823, 8.877, 15.531], [6.862, 7.263, 22.719], [1.285, 9.011, 24.536], [9.709, 7.267, 20.371], [9.343, 9.015, 24.482], [4.092, 5.517, 24.492], [0.186, 3.377, 18.506], [4.065, 7.806, 16.553], [3.465, 8.311, 14.174], [7.266, 0.252, 15.57], [1.957, 8.868, 16.983], [1.492, 5.44, 18.306], [9.698, 8.317, 11.393], [0.79, 4.995, 14.309], [1.64, 1.349, 15.653], [5.71, 8.466, 13.342], [4.608, 4.31, 13.638], [2.897, 3.554, 18.787], [8.718, 3.996, 16.751], [4.151, 5.432, 16.165], [8.091, 9.148, 17.022], [8.294, 7.134, 18.925], [3.42, 1.542, 13.575], [10.493, 5.711, 16.348], [10.326, 8.403, 16.314], [6.861, 5.317, 17.253], [6.337, 3.867, 14.995]]}, "structure_after_r2SCAN": {"cell_angstrom": [10.5, 10.5, 30.0], "elements": "O O Si O O O O Si Si O O Si O O O Si O O Si Si Si O O Si O O O Si O O Si Si O O O O O Si Si O O O Si Si O O Si O O Si O O O O O O O O O Si O Si Si O O O O Si Si O O Si Hf O O O Hf Hf O O O Hf O Hf O Hf Hf O O Hf Hf O O O O Hf O O O O Hf Hf O Hf Hf O O O O O O O O O Hf Hf Hf Hf O O O O O Hf O O Hf O O O O Hf O O O Hf Hf O O O Hf O O O Pr O La O Pr O La O Pr Pr O La O O O O O La O O", "tags": "10001011101011000110110111110011001110110101000100010101111001010000100011221212111121222222212221121212211211221112122212211111111212221122122111111111111111111111", "positions_angstrom": [[0.81, 1.786, 13.19], [0.514, 7.755, 8.254], [7.578, 5.099, 6.293], [5.448, 2.96, 7.647], [1.589, 9.835, 12.924], [6.96, 9.418, 6.076], [8.201, 6.326, 11.98], [0.31, 1.567, 14.762], [2.934, 0.369, 9.889], [1.35, 4.02, 5.708], [5.755, 0.157, 13.2], [0.034, 3.964, 6.693], [1.645, 0.919, 10.724], [8.088, 9.238, 13.197], [3.249, 5.728, 5.939], [6.077, 6.374, 8.547], [7.47, 6.648, 5.719], [9.663, 6.215, 9.747], [0.898, 0.564, 12.142], [3.808, 7.034, 6.703], [6.115, 2.988, 10.727], [9.843, 0.322, 11.816], [5.039, 7.69, 5.874], [2.146, 8.352, 13.308], [0.336, 5.998, 11.973], [7.779, 10.022, 10.614], [5.224, 2.286, 11.875], [6.746, 5.777, 11.545], [6.71, 7.757, 7.98], [0.316, 5.029, 7.884], [7.861, 0.683, 9.496], [4.579, 0.889, 12.456], [4.504, 6.445, 8.077], [2.979, 3.756, 7.78], [9.798, 0.378, 15.111], [3.98, 0.038, 11.147], [10.18, 3.038, 15.033], [4.164, 3.02, 8.604], [9.575, 6.749, 11.257], [4.334, 2.229, 15.982], [4.05, 3.232, 5.456], [1.855, 6.014, 9.828], [5.555, 2.891, 6.041], [3.068, 2.09, 15.022], [9.461, 0.794, 8.887], [3.743, 1.508, 9.012], [9.966, 0.881, 7.357], [7.303, 2.107, 10.094], [0.534, 10.145, 7.045], [2.902, 4.169, 6.189], [2.411, 9.718, 8.784], [6.267, 6.357, 10.125], [6.595, 4.036, 5.529], [6.855, 4.173, 11.521], [0.008, 2.388, 7.081], [1.076, 7.522, 14.194], [5.678, 6.197, 12.644], [2.708, 5.098, 12.313], [2.364, 7.685, 11.802], [0.559, 6.25, 8.895], [9.084, 4.483, 6.127], [8.813, 9.593, 11.831], [1.488, 8.949, 7.698], [4.908, 3.718, 9.874], [8.576, 0.774, 6.547], [6.12, 1.372, 5.866], [6.996, 5.216, 7.828], [7.029, 0.372, 6.802], [1.941, 6.172, 11.452], [2.605, 8.134, 6.813], [6.599, 0.377, 8.426], [6.583, 7.89, 6.355], [1.719, 1.961, 19.045], [3.166, 7.279, 18.636], [6.649, 5.499, 24.404], [1.73, 0.251, 22.598], [4.316, 3.757, 20.224], [2.841, 8.998, 22.88], [2.632, 3.606, 14.632], [9.506, 3.75, 22.399], [5.671, 3.749, 18.665], [5.533, 3.898, 16.579], [7.129, 2.166, 17.037], [9.72, 3.73, 20.297], [4.206, 2.001, 24.368], [1.876, 9.082, 18.927], [0.254, 0.248, 23.985], [4.26, 0.252, 22.404], [9.455, 2.001, 24.359], [2.844, 2.001, 22.888], [8.091, 5.498, 22.876], [9.454, 5.504, 24.355], [6.65, 8.994, 24.404], [3.033, 2.006, 20.739], [1.398, 1.999, 24.412], [5.505, 0.246, 23.989], [4.257, 3.748, 22.404], [0.484, 9.014, 20.566], [8.41, 0.386, 18.832], [6.976, 3.747, 22.597], [4.302, 7.075, 20.282], [5.504, 7.246, 23.982], [5.864, 7.551, 18.987], [5.504, 3.747, 23.99], [8.092, 1.998, 22.882], [8.207, 3.779, 18.962], [3.382, 8.997, 20.642], [1.727, 3.749, 22.598], [8.34, 5.518, 20.788], [5.93, 10.417, 19.073], [9.504, 7.248, 22.393], [6.977, 0.248, 22.594], [0.291, 5.47, 20.177], [5.55, 5.459, 20.502], [7.055, 1.927, 19.11], [0.252, 3.749, 23.987], [7.422, 8.985, 18.722], [2.841, 5.501, 22.882], [1.396, 5.502, 24.406], [9.508, 0.253, 22.397], [0.437, 7.616, 18.508], [4.255, 7.246, 22.398], [6.649, 1.995, 24.408], [4.377, 0.381, 20.276], [8.35, 2.001, 20.768], [0.403, 2.009, 20.575], [9.786, 0.238, 20.291], [5.546, 2.05, 20.484], [3.065, 5.479, 20.697], [3.103, 0.365, 18.759], [0.597, 0.233, 18.663], [0.252, 7.248, 23.979], [8.356, 8.992, 20.627], [1.723, 7.249, 22.587], [4.207, 8.997, 24.354], [8.091, 8.998, 22.874], [7.028, 5.599, 19.14], [5.888, 8.916, 15.598], [6.975, 7.248, 22.587], [1.398, 8.996, 24.404], [9.8, 7.266, 20.253], [9.456, 9.0, 24.35], [4.205, 5.502, 24.36], [0.276, 3.378, 18.4], [4.1, 7.755, 16.432], [3.567, 8.344, 14.063], [7.377, 0.314, 15.522], [2.051, 8.872, 16.874], [1.586, 5.444, 18.282], [9.715, 8.334, 11.3], [0.912, 4.99, 14.232], [1.736, 1.346, 15.588], [5.87, 8.416, 13.445], [4.667, 4.285, 13.556], [2.994, 3.551, 18.663], [8.893, 3.996, 16.709], [4.339, 5.408, 15.886], [8.232, 9.144, 16.903], [8.404, 7.117, 18.785], [3.518, 1.469, 13.535], [10.663, 5.705, 16.28], [10.414, 8.358, 16.239], [7.005, 5.309, 17.109], [6.466, 3.761, 14.846]]}, "notes_on_the_results": {"known_limit": "Where our DFT code holds a lanthanide's 4f shell in the core, it uses pslibrary's PAW files with an added f projector. That projector was set by agreement with VASP, so a repeat in VASP isn't wholly independent. "}, "run_times": ["melt and quench of 2 cells with the learned potential PET-MAD, 64 runs (164 atoms): 2,612 to 6,873 s each on 4 vCPUs (AMD EPYC, Intel Xeon).", "r²SCAN relaxation in our DFT code, 126 runs (164 atoms): 172 to 1,145 s each on 16 vCPUs (AMD EPYC, Intel Xeon).", "HSE06 single point in our DFT code, 4 runs (164 atoms): 485 to 807 s each on 16 vCPUs (AMD EPYC, Intel Xeon)."]}